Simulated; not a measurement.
{"property": "formation energy and charge levels of a defect in a 2D semiconductor or insulator", "host": "monolayer WSe₂ (2H)", "formula": "WSe2", "defect": "a vacancy on a site of Se", "symbol": "v_Se", "series": ["Atoms on a site of Se, in monolayer WSe₂, with what is put in changing", "Monolayers with a vacancy on the site of an anion, with the host changing", "v_Se in monolayer WSe₂, with the biaxial strain changing"], "method": "Plane-wave PAW DFT in our DFT code, on a free-standing monolayer that repeats only in its plane, with no symmetry and no vibrations. r²SCAN+rVV10 made 55 rough relaxations in a cell of 48 sites at one k-point, from different sites, remade bonds, random moves and net spins, and from the lowest neutral shapes among 120 relaxations in the learned potential PET-MAD and in another. r²SCAN+rVV10 relaxed the lowest few at each charge in the main cell of 108 sites at Γ, and HSE06, which has no dispersion here, relaxed the lowest few of those, and each charge's shape at the next. r²SCAN+rVV10 also tried HSE06's lowest. rev-vdW-DF2 relaxed only r²SCAN+rVV10's lowest, or failing that HSE06's. Each of these three functionals has its own lattice, which is held. Forces were brought under 0.025 eV/Å. The charges from −2 to +2 were tried. The screened hybrid is a single point on HSE06's structure. It is r²SCAN with a share of exact exchange that follows the sheet's calculated screening, from 6% at short range to 100% at long range. Spin–orbit coupling is only in the values that name it, which are single points with any moment along the normal. Each listed charge's lowest state in the main cell was tested by our DFT code's search for lower electronic states. A charged cell is corrected to a lone defect by our own form of the dielectric-slab correction (after Komsa and others, Phys. Rev. X 4, 031044), with r²SCAN+rVV10's static polarisabilities and the far atoms' potentials. The large cell has 243 sites.", "lab_check_and_known_error": "This kind missed its lab check for levels, sites and ionisation energies, and passed it for the type of doping. The levels were measured by tunnelling in Mo and W dichalcogenides on substrates, while these sheets are free, and are themselves uncertain by 0.1 to 0.35 eV. With spin–orbit shifts added, HSE06's one-electron levels missed 21 measured depths by 0.30 eV on average (14% of the gap, against a mark of 10%), mostly by being shallower, and ordered 87% of clearly different pairs rightly. Its charge transition levels missed 12 by 0.29 eV (15%), the screened hybrid's by 0.27 (14%), and both ordered only 55% rightly. HSE06 had the measured type of doping in 24 of 26 cases, and the site, shape or spin in 10 of 14, some of them measured on thicker crystals, and two hosts' ionisation energies missed by 3% on average. Before doubtful measurements were set aside those were 25 of 29, 10 of 15 and, for three hosts, 6%. No formation energy was checked against a measurement. In r²SCAN+rVV10, and mostly in Mo and W dichalcogenides, a cell about twice as large moved formation energies and levels by 0.02 eV on average (under 1% of the mean energy or gap), though a shallow carrier's can move by 0.2. In that functional VASP repeated 49 formation energies to 0.02 eV on average (0.7% of their mean size), and 99 levels to under 0.01 eV (0.3% of the gap). In 59 cases from across this kind, a search with three times the starts found an HSE06 state that was over 0.1 eV lower (4% of a typical gap) at 10 of 195 charges, by up to 0.85 eV, though at none in a Mo or W dichalcogenide.", "definitions": "A defect counts as named while its guests stay near their sites and no other atom leaves its own by most of a bond. Other defects of the same atoms, such as swaps, weren't searched in full. Charge transition levels are thermodynamic, between the lowest shapes and spins found at each charge, and include the weakly screened energy of charging a sheet in vacuum. Of the band gaps, only the screened hybrid's and G₀W₀'s have that energy too, so a level just beyond another method's edge (a negative depth) can be inside a free sheet's gap. The screened hybrid's depths can be a few tenths of an eV too large, as its gap is mostly wider than G₀W₀'s and lacks spin–orbit coupling. A substrate or a dielectric would narrow the gap, and make donors and acceptors shallower. A carrier spreads over the cell if its mean weight on the outer half of the atoms is over 60% of that on all. A charge that is only such a carrier isn't counted, and a method that doesn't hold a charge has no value for its levels. A defect that is positive at mid-gap acts as a donor, and one that is negative as an acceptor, while a neutral one may still be a deep trap. There two charges are given where a level lies within 0.1 eV, and a neutral defect's spread carrier counts as given up. The screening length is 2π times the in-plane polarisability. One-electron levels are Kohn–Sham eigenvalues above that method's valence band, aligned by the far atoms with no charge correction. They're among the ten bands on either side of the last filled one, less those that spread over the cell. Without spin or spin–orbit coupling each holds two electrons. HSE06's solid reservoirs have r²SCAN+rVV10's cells, which are scaled to its own minimum unless they hold layers, chains or molecules. In a limit that is rich in one of the host's elements, the monolayer sets the other's, and no further compound is considered. A method in which the monolayer is unstable against its elements has no such limits. Heights count from the bent sheet, and nearest atoms are in Å from the defect's middle, with z along the normal. Moments are Hirshfeld's. A small v is a vacancy.", "notes": ["At the charge +2, r²SCAN+rVV10 didn't hold a further hole at the defect.", "At the charge +1, r²SCAN+rVV10 didn't hold a further hole at the defect.", "In r²SCAN+rVV10 the level to the charge -2 lies well inside the conduction band, and isn't listed."], "host_values": {"lattice_constants_Å": {"HSE06": [3.287], "r²SCAN+rVV10": [3.299], "rev-vdW-DF2": [3.304]}, "bonds_in_HSE06_Å": {"W–Se": [2.52]}, "band_gap_eV": {"HSE06": 2.08, "screened hybrid": 2.58, "r²SCAN+rVV10": 1.7, "rev-vdW-DF2": 1.6, "r²SCAN+rVV10 with spin–orbit coupling": 1.41, "G₀W₀ from r²SCAN, on HSE06's structure": 2.35}, "valence_band_from_the_vacuum_eV": {"HSE06": -5.47, "screened hybrid": -5.77, "r²SCAN+rVV10": -5.34, "rev-vdW-DF2": -5.31, "r²SCAN+rVV10 with spin–orbit coupling": -5.09}, "static_screening_length_in_r²SCAN+rVV10_Å": 44.1, "formation_energy_eV_per_formula_unit": {"HSE06": -1.94, "r²SCAN+rVV10": -1.62, "rev-vdW-DF2": -1.48}}, "formation_energy_when_neutral_eV": {"from solid Se (P3_121)": {"HSE06": 2.91, "r²SCAN+rVV10": 2.9, "rev-vdW-DF2": 2.68, "r²SCAN+rVV10 in the large cell": 2.89}, "W-rich": {"HSE06": 1.94, "r²SCAN+rVV10": 2.09, "rev-vdW-DF2": 1.94}, "Se-rich": {"HSE06": 2.91, "r²SCAN+rVV10": 2.9, "rev-vdW-DF2": 2.68}}, "charge_with_the_Fermi_level_at_mid_gap": {"HSE06": "0", "screened hybrid": "0", "r²SCAN+rVV10": "0", "rev-vdW-DF2": "0"}, "charges_stable_within_the_gap": {"HSE06": [0, -1], "screened hybrid": [0, -1]}, "charge_transition_levels": [{"transition": "(0/-1)", "from_the_vacuum_eV": {"HSE06": -3.77, "screened hybrid": -3.8, "r²SCAN+rVV10": -3.81, "rev-vdW-DF2": -3.82, "r²SCAN+rVV10 with spin–orbit coupling": -3.8, "r²SCAN+rVV10 in the large cell": -3.82}, "above_the_valence_band_eV": {"HSE06": 1.71, "screened hybrid": 1.96, "r²SCAN+rVV10": 1.53, "rev-vdW-DF2": 1.5, "r²SCAN+rVV10 with spin–orbit coupling": 1.29, "r²SCAN+rVV10 in the large cell": 1.53}, "below_the_conduction_band_eV": {"HSE06": 0.37, "screened hybrid": 0.61, "r²SCAN+rVV10": 0.17, "rev-vdW-DF2": 0.1, "r²SCAN+rVV10 with spin–orbit coupling": 0.12, "r²SCAN+rVV10 in the large cell": 0.17}}], "agreement_of_the_methods": "HSE06, r²SCAN+rVV10 and rev-vdW-DF2 agree on the sign of the formation energy from the elements, and span 0.23 eV, or 8% of the largest. HSE06, screened hybrid, r²SCAN+rVV10 and rev-vdW-DF2 agree on its charge at mid-gap. From the vacuum, the 4 functionals' (0/-1) levels span 0.05 eV, or 2% of HSE06's gap.", "states": [{"charge": 0, "method": "HSE06", "net_spin_μB": 0, "structure": "A site of Se is empty, and around it W–W is 3.06 Å, against 3.29 Å in the perfect sheet.", "one_electron_levels_in_the_gap_eV": {"HSE06": ["1.73 (×2): empty, 69% on W, 31% on Se"], "r²SCAN+rVV10 with spin–orbit coupling": ["1.00 (×2): empty", "1.19 (×2): empty"]}, "nearest_atoms": ["W 0.00 -1.77 -0.14", "W -1.53 0.88 -0.14", "W 1.53 0.88 -0.14", "Se -1.58 2.74 1.58", "Se 1.58 -2.74 1.58", "Se 1.58 2.74 1.58", "Se -3.16 0.00 1.58", "Se 3.16 0.00 1.58", "Se -1.58 -2.74 1.58", "Se 0.00 0.00 -1.90"]}, {"charge": -1, "method": "HSE06", "net_spin_μB": 1, "structure": "A site of Se is empty, and around it W–W is 2.98, 3.09 and 3.21 Å, against 3.29 Å in the perfect sheet.", "largest_moments_μB": ["W 0.53", "W 0.36", "W -0.07"], "one_electron_levels_in_the_gap_eV": {"HSE06": ["1.01: up, filled, 70% on W, 30% on Se", "2.04: down, empty, 66% on W, 34% on Se"], "r²SCAN+rVV10 with spin–orbit coupling": ["0.83: filled", "1.33: empty"]}, "charge_correction_eV": 0.75, "nearest_atoms": ["W 1.51 0.83 -0.12", "W 0.08 -1.79 -0.15", "W -1.57 0.96 -0.18", "Se -1.55 -2.73 1.56", "Se 1.56 2.72 1.58", "Se 3.16 -0.03 1.59", "Se -3.16 0.03 1.56", "Se -1.60 2.76 1.58", "Se 1.61 -2.76 1.59", "Se -0.02 0.00 -1.90"]}], "run_times": ["r²SCAN+rVV10 single point in our DFT code (48 atoms): 18 s on 4 vCPUs (AMD EPYC).", "r²SCAN+rVV10 rough relaxations of the search, up to eight in turn, in our DFT code, 15 runs (47 atoms): 22 to 666 s each on 4 vCPUs (AMD EPYC, Intel Xeon).", "relaxations with a learned potential, and not DFT (47 atoms): 11 s on one shared H100.", "relaxations with the learned potential PET-MAD, and not DFT (47 atoms): 111 s on 16 vCPUs (AMD EPYC).", "r²SCAN+rVV10 single point in our DFT code, 4 runs (107 to 108 atoms): 33 to 92 s each on 16 vCPUs (AMD EPYC).", "r²SCAN+rVV10 relaxation in our DFT code, 6 runs (107 atoms): 53 to 97 s each on 16 vCPUs (AMD EPYC).", "HSE06 single point in our DFT code (108 atoms): 14 s on one H200.", "HSE06 relaxation in our DFT code, 2 runs (107 atoms): 17 to 24 s each on one H100.", "HSE06 search for a lower electronic state in our DFT code, 2 runs (107 atoms): 44 to 55 s each on one H200.", "r²SCAN+rVV10 search for a lower electronic state in our DFT code, 2 runs (107 atoms): 212 to 324 s each on 16 vCPUs (AMD EPYC).", "screened hybrid single point in our DFT code (108 atoms): 24 s on one H100.", "screened hybrid single point with a search for a lower electronic state in our DFT code, 2 runs (107 atoms): 51 to 127 s each on one H200.", "rev-vdW-DF2 single point in our DFT code (108 atoms): 27 s on 16 vCPUs (AMD EPYC).", "rev-vdW-DF2 relaxation with a search for a lower electronic state in our DFT code, 2 runs (107 atoms): 46 to 153 s each on 16 vCPUs (AMD EPYC).", "r²SCAN+rVV10 spin–orbit single point in our DFT code (108 atoms): 14 s on one H100.", "r²SCAN+rVV10 spin–orbit single point with a search for a lower electronic state in our DFT code, 2 runs (107 atoms): 20 to 49 s each on one H200.", "r²SCAN+rVV10 single point in our DFT code (243 atoms): 13 s on one H200.", "r²SCAN+rVV10 relaxation in our DFT code, 2 runs (242 atoms): 26 to 27 s each on one H200."]}